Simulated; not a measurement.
{"formula": "ScMnAsO", "space_group": "P4/nmm", "property": "surface energy and band edges", "of": {"face": "(1 0 1)", "termination": "Sc, with MnO at 0.38 Å beneath it as cut"}, "method": {"name": "r²SCAN on a slab", "program": "dft"}, "notes": ["The cut breaks 11.3 Sc–As (3.19 Å), 5.6 Mn–As (2.49 Å) and 5.6 Sc–O (2.12 Å) bonds per nm², besides 5.6 Mn–Mn (2.69 Å) contacts, for the two new faces together.", "The slab is bare and stoichiometric. A learned potential (PET-OMat) chose its cut and starting positions, from which r²SCAN relaxed it.", "The remaining notes are on the crystal's structure and ground state.", "r²SCAN can choose the wrong magnetic order, or give one to a crystal that really has none."], "caution": "Some of these results are doubtful; see the notes after them.", "values": {"surface_energy_J_per_m2": null, "ionisation_energy_eV": null, "electron_affinity_eV": null}, "structure": {"origin_choice": 2, "cell": {"a": 3.8, "c": 8.543}, "sites": [["Sc", "2c", 0.25, 0.25, 0.3907], ["Mn", "2a", 0.75, 0.25, 0], ["As", "2c", 0.25, 0.25, 0.8108], ["O", "2b", 0.75, 0.25, 0.5]], "relaxed_in": "r²SCAN", "starting_structure": "a calculated one from the Open Quantum Materials Database", "slab": {"atoms": 24, "thickness_A": 10.4, "surface_cell": {"a": 3.8, "b": 9.35, "gamma": 90.0}}}, "ground_state": {"method": "r²SCAN", "program": "dft", "energy_above_hull_meV_per_atom": 99, "magnetic_order": "antiferromagnetic"}, "notes_on_the_results": {"notes": ["More than 3.5 Å below the face, neighbouring atoms move 1.3 Å against each other as the slab relaxes, so it may no longer be a piece of this crystal. So its figures are unreliable, and none is given as a value.", "The remaining notes are on the crystal's structure and ground state.", "Without a U, the gap in r²SCAN of a compound with moments on an open d shell can be several times too narrow."], "on_the_method": {"known_error": "None applies, since it gives no value."}}, "run_times": {"this_property": ["The learned potential PET-OMat, first guess at the structure, which DFT may not use (8 atoms): 8 s on 4 vCPUs (AMD EPYC).", "The learned potential PET-OMat, screening and relaxations of candidate slabs, 4 runs (at most 96 atoms): from 24 s (1 face) to 3.7 min (12 faces) on 16 vCPUs, summing to 5.9 min.", "r²SCAN single point, 13 runs (spin-polarised): from 25 s (16 atoms, 144 k-points) to 21 min (96 atoms, 40 k-points, cell with vacuum) on 16 vCPUs (Intel Xeon), summing to 45 min.", "r²SCAN single point, 3 runs (8 atoms, spin-polarised): from 33 s (256 k-points) to 55 s (240 k-points) on 4 vCPUs (Intel Xeon), summing to 2.3 min.", "r²SCAN relaxation in a fixed cell, 6 runs (spin-polarised, cell with vacuum): from 92 s (64 atoms, 6 k-points, 7 steps) to 4.8 min (96 atoms, 6 k-points, 6 steps) on 16 vCPUs, summing to 17 min.", "r²SCAN relaxation in a fixed cell (96 atoms, 20 k-points, spin-polarised, cell with vacuum, 6 steps): 14 min on 32 vCPUs (Intel Xeon).", "HSE06 single point, 4 runs (spin-polarised): from 19 s (8 atoms, 64 k-points) to 8.8 min (64 atoms, 6 k-points, cell with vacuum) on 16 vCPUs, summing to 13 min.", "PBEsol+U single point (8 atoms, 18 k-points, spin-polarised): 8 s on 4 vCPUs (AMD EPYC).", "r²SCAN single point with band energies, 2 runs (8 atoms, bands at 1 k-point, spin-polarised): 17 s (64 k-points) and 23 s (144 k-points) on 4 vCPUs (Intel Xeon).", "Together these used 29 vCPU-hours.", "These runs were for 4 cuts of its faces together."]}}